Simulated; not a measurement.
{"formula": "Ti3V13", "space_group": "Amm2", "property": "plasma frequency and Fermi velocity", "method": {"name": "r²SCAN", "program": "The DFT code and BoltzTraP2 26.3.1", "known_error": "In our tests on 28 metals, its plasma frequencies missed the measured ones by 13% in the median and were mostly too high, most of all in the magnets Fe and FeSn, at 1.7 and 2.6 times the measured."}, "notes": ["BoltzTraP2 interpolated the bands from 257 irreducible k-points. The sums over the Fermi surface are at 300 K, without spin–orbit coupling. The plasma frequency is Drude's, unscreened. All electrons are taken to have one mean free path λ, which isn't calculated. Correlations that make electrons heavier are left out.", "These are the figures of the magnetic order that is given, and can change much with that order.", "The remaining notes are on the crystal's structure and ground state.", "r²SCAN can give a metal moments that are too large, or that the real one lacks, and can choose the wrong order."], "caution": "The crystal's structure or ground state is in some doubt; see the notes after the results.", "values": {"plasma_frequency_eV": 3.82, "rms_fermi_velocity_1e5_m_per_s": 2.65, "resistivity_times_mean_free_path_1e-16_ohm_m2": 9.8, "lowest_plasma_frequency_eV": 3.76, "highest_plasma_frequency_eV": 3.87, "resistivity_times_mean_free_path_along_best_axis_1e-16_ohm_m2": 9.44, "resistivity_times_mean_free_path_along_worst_axis_1e-16_ohm_m2": 10.4, "spin_polarisation_of_current_percent": 8}, "structure": {"cell": {"a": 6.151, "b": 8.651, "c": 8.743}, "sites": [["Ti", "2a", 0, 0, 0], ["Ti", "4c", 0.2533, 0, 0.2626], ["V", "2a", 0, 0, 0.5176], ["V", "2b", 0.5, 0, 0.0032], ["V", "2b", 0.5, 0, 0.5155], ["V", "4c", 0.2555, 0, 0.7548], ["V", "4d", 0, 0.2437, 0.7582], ["V", "4e", 0.5, 0.241, 0.7597], ["V", "8f", 0.2533, 0.2469, 0.5091]], "relaxed_in": "r²SCAN", "starting_structure": "a calculated one from the Alexandria database"}, "ground_state": {"method": "r²SCAN", "program": "dft", "energy_above_hull_meV_per_atom": 31, "magnetic_order": "ferrimagnetic"}, "notes_on_the_results": {"notes": ["The plasma frequency is 3.87 eV along c, 3.83 along b and 3.76 along a, with a root mean square of 3.82.", "The resistivity times λ is 9.44 × 10⁻¹⁶ Ω m² along c, 9.59 along b and 10.4 along a, with a harmonic mean of 9.80.", "The mean plasma frequency is 2.81 eV for the majority spin and 2.59 eV for the minority spin, which add in squares. In these sums the two spins have 0.60 and 0.56 states per eV and atom, with root-mean-square velocities of 2.71 and 2.58 × 10⁵ m/s. With one relaxation time, the current's spin polarisation is 8%, in favour of the majority spin.", "The remaining notes are on the crystal's structure and ground state.", "In its magnetic order, a distortion strains the crystal by up to 0.4% and shifts atoms by up to 0.03 Å, which is averaged out in the structure that is given."]}, "run_times": {"this_property": ["r²SCAN single point with band energies, 3 runs (16 atoms, 384 k-points, spin-polarised): from 58 s (bands at 93 k-points) to 2.2 min (bands at 257 k-points) on 16 vCPUs (AMD EPYC), summing to 5.4 min.", "BoltzTraP2, band interpolation and Boltzmann transport, 2 runs (16 atoms): 7 s (35 bands, 93 irreducible k-points) and 7 s (36 bands, 257 irreducible k-points) on 4 vCPUs (Intel Xeon).", "Together these used 87 vCPU-minutes."]}}